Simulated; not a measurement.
{"formula": "TlIn2TiBr6", "space_group": "P-1", "property": "refractive index and optical absorption", "method": {"name": "r²SCAN+U+rVV10 by independent particles, moved to HSE06's gap, without excitons, local fields, phonons or spin–orbit coupling", "program": "dft", "known_error": "We have no test on magnets, and in our tests on 54 other crystals with direct gaps over 1.2 eV, it missed the refractive index measured below the gap by 3% on average."}, "notes": ["In a magnet one shift for all transitions is crude, and those within an ion's own shell, which colour many such crystals, are missing. If p, d or f levels of Tl form a band edge, spin–orbit coupling mixes them, which can brighten a weak or forbidden transition, though not one that parity forbids, and can shrink the spread between polarisations.", "HSE06 can hold up moments and open a false gap in a compound that is really a metal, as many with one d electron or a mixed valence are.", "The onsets share the error of HSE06's gap. In our tests on 44 magnetic insulators of 3d metals, HSE06 missed the measured gap, mostly an edge of absorption, by 0.7 eV on average, and was usually too wide.", "Coordinates of k are in the reciprocal axes of the conventional cell.", "The remaining notes are on the crystal's structure and ground state.", "In our tests on five chlorides and bromides, the gap in r²SCAN with a U was up to 1.5 eV too narrow.", "r²SCAN+U+rVV10 can choose the wrong magnetic order, or give one to a crystal that really has none.", "A U can give moments to a compound with one d electron that really has none, as it does the metal SrVO₃, and VO₂, whose ions really pair.", "With a U, an order of the d orbitals can distort a crystal far more than it really does."], "caution": "Some of these results are doubtful; see the notes after them.", "structure": {"cell": {"a": 7.24, "b": 7.254, "c": 7.302, "alpha": 70.35, "beta": 70.56, "gamma": 70.9}, "sites": [["Tl", "1a", 0, 0, 0], ["In", "2i", 0.2732, 0.2545, 0.2531], ["Ti", "1h", 0.5, 0.5, 0.5], ["Br", "2i", 0.1776, 0.3737, 0.6731], ["Br", "2i", 0.3249, 0.8251, 0.6296], ["Br", "2i", 0.3718, 0.679, 0.175]], "relaxed_in": "r²SCAN+U+rVV10 (U = 1.4 eV on Ti)", "starting_structure": "a calculated one from the Alexandria database"}, "values": {"refractive_index_at_long_wavelengths": 2.17, "electronic_permittivity": 4.7, "refractive_index_at_589_nm": 2.32, "refractive_index_at_589_nm_by_polarisation": {"at 22° from b": 2.27, "at 23° from c": 2.32, "at 36° from a": 2.36}, "birefringence_at_long_wavelengths": 0.051, "birefringence_at_589_nm": 0.081, "abbe_number": null, "onset_of_direct_absorption_at_1_per_μm_eV": 2.35, "onset_above_band_gap_eV": 0.24, "onset_of_direct_absorption_at_10_per_μm_eV": 3.56, "direct_absorption_at_589_nm_per_μm": 0, "efficiency_of_an_ideal_solar_cell_0.5_μm_thick_by_direct_absorption_percent": 10.2}, "ground_state": {"method": "r²SCAN+U+rVV10", "program": "dft", "energy_above_hull_meV_per_atom": 39, "magnetic_order": "ferromagnetic", "kind_of_order_is_decided_in_this_method": false}, "notes_on_the_results": {"notes": ["Every transition is moved up by 0.73 eV, which makes the least direct gap 2.21 eV, as in HSE06. The band gap in HSE06 is 2.11 eV, and without phonons nothing is absorbed between the two.", "The transition across r²SCAN+U+rVV10's least direct gap, at the zone-boundary point k = (0.5, 0.5, 0.5), is forbidden or nearly so: its Kane energy 2|p|²/m is under 0.01 eV. The first transition at that point whose mean Kane energy is 1 eV or more lies 1.47 eV higher.", "Some polarisation reaches 1 per μm at 2.27 eV, but from 2.66 to 2.91 eV none does, and only at 3.00 eV do they all. The first polarisation lies nearly perpendicular to the ab plane and the last nearly perpendicular to the ac plane, 78° apart. In between, the strongest absorption falls back to 0.01 per μm, at 2.79 eV.", "Up to 9 eV, the mean ε₂, smoothed by 0.1 eV, has peaks of 0.25 at 2.5 eV and 7.2 at 5.8 eV.", "The mean index rises by 0.0865 from 656 to 486 nm, for an Abbe number of 15.2, which doesn't count, since the crystal absorbs at or near those wavelengths.", "Sunlight (AM1.5G) offers 12.2 mA/cm² above the band gap of 2.11 eV, of which a film 500 nm thick on a mirror, with no reflection at its front, absorbs 6.2 by direct transitions. With only the radiative loss of a perfect absorber with that gap, a film's efficiency would be 10.2%.", "A weaker band lies below the main absorption, and the onset at 1 per μm may be either's.", "The remaining notes are on the crystal's structure and ground state.", "The crystal's relaxation moved far from the starting structure.", "The crystal's relaxation began in space group R3 with 10 atoms in the primitive cell, and didn't keep that symmetry.", "The magnetic order is undecided, since the lowest states are too close to rank with confidence. The spins lie 7.2 Å or more apart and hardly couple, so they would be paramagnetic at all but the lowest temperatures.", "The gap depends on the order: in r²SCAN+U+rVV10 and on the same k-points, another state, with opposed spins and no net moment, has a gap that is 0.21 eV wider."]}, "run_times": {"this_property": ["HSE06 single point with band energies (10 atoms, 3×3×3 k-mesh, bands at 7 k-points, spin-polarised): 92 s on 16 vCPUs (Intel Xeon).", "r²SCAN+U+rVV10 single point with independent-particle optics (10 atoms, 144 k-points, 72-point k-mesh for the optics, 110 bands, k·p interpolation between the k-points, spin-polarised): 93 s on 16 vCPUs (Intel Xeon).", "r²SCAN+U+rVV10 single point with independent-particle optics (10 atoms, 144 k-points, 1 k-point for the optics, 22 empty bands, spin-polarised): 1.8 min on 16 vCPUs (Intel Xeon).", "Together these used 78 vCPU-minutes."]}}